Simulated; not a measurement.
{"formula": "Ce4O4S3", "space_group": "Pbam", "property": "lattice thermal conductivity", "of": {"temperature_K": 600}, "method": {"name": "the phonons' Boltzmann equation with three-phonon, four-phonon and isotope scattering but none by electrons or spins, and wave-like tunnelling between branches, on forces from r²SCAN", "program": "The DFT code, phono3py 4.13 and FourPhonon 1.3, with our own scripts for the force constants", "known_error": "In our test on six metals, against the lattice's part in published calculations that have the electrons' scattering, three came within 15% and three were about 2 to 4 times too high, and four carbides and nitrides that we checked for their high values were 4 to 9 times too high."}, "notes": ["The conductivity is a mean over directions, for the perfect lattice as it is at 0 K, whether or not that survives to this temperature.", "The force constants were fitted to the forces in 58 randomly displaced supercells, without the long-range forces of Born charges, which need a gap.", "In r²SCAN the crystal has no gap, or one of under 0.1 eV. Heat that electrons carry, which is most of a good metal's, is left out, and so is their scattering of phonons. In our test, InAs, InSb and black phosphorus, whose calculated gaps are under 0.1 eV, came within 13% of their measured conductivities. Cu, TiC and θ-TaN came within 15% of the lattice's part in published calculations that have that scattering, but W was 4 times as high. Al was about 2 to 3.5 times as high as published even without it. TiN, HfN, TaC and NbC, which were checked for their high values, were 4 to 9 times as high as published lattice parts.", "The strongest bonds set the cubic forces' share, which says little of a loosely held atom.", "The carriers' medians are weighted by the heat that each mode carries, and that of the free path needn't be the product of the other two. These medians follow whichever modes still carry the heat, so more scattering can raise them.", "Branches are counted from the lowest at each wavevector.", "The phonons' mesh has 273 wavevectors, and a listed mode's share of the heat is that of all its equivalent wavevectors together. The modes nearest Γ also stand for the longer waves that the mesh misses, so their shares, and those of the lowest frequencies, depend on the mesh.", "Tunnelling between branches is in the conductivity, and is left out of the shares of the heat and of the medians.", "An element's sites are numbered in the order in which the structure lists them.", "The heat capacity and the diffusivity too are the vibrations' alone.", "The supercells' electrons are smeared by 0.2 eV, which weakens any anomaly that comes from the Fermi surface.", "Wavevectors q are in the reciprocal axes of the conventional cell.", "The remaining notes are on the crystal's structure and ground state.", "r²SCAN leaves the 4f electron of trivalent Ce at the Fermi level, which can make an insulator a metal. A partly filled 4f shell has several states in r²SCAN, and a calculation can end in one that is up to 0.1 eV per atom above the lowest.", "Without a U, r²SCAN can turn an insulating oxide or halide with moments into a metal.", "r²SCAN can give a metal moments that are too large, or that the real one lacks, and can choose the wrong order."], "caution": "Some of these results are doubtful; see the notes after them.", "values": {"conductivity_W_per_m_K": 1.1, "conductivity_by_axis_W_per_m_K": {"a": 1.0, "b": 0.81, "c": 1.4}, "isotopically_pure_conductivity_W_per_m_K": 1.1, "conductivity_in_100_nm_grains_W_per_m_K": 0.98, "conductivity_by_axis_within_one_100_nm_grain_W_per_m_K": {"a": 0.9, "b": 0.72, "c": 1.3}, "frequency_below_which_heat_is_carried_in_100_nm_grains_cm-1": {"50%": 50, "90%": 160}, "percent_of_heat_by_the_lowest_three_branches_in_100_nm_grains": 52, "lattice_thermal_diffusivity_mm2_per_s": 0.49, "isochoric_heat_capacity_MJ_per_m3_K": 2.21, "heat_carriers": {"median_free_path_nm": 8.7, "median_speed_km_per_s": 2.3, "median_lifetime_ps": 3.7, "percent_of_heat_capacity_that_carries_half_the_heat": 0.69}, "frequency_below_which_heat_is_carried_cm-1": {"50%": 48, "90%": 133}, "percent_of_heat_by_frequency_cm-1": {"0 to 25": 10, "25 to 50": 45, "50 to 75": 17, "75 to 100": 10, "100 to 125": 6, "125 to 150": 2, "150 to 175": 1, "175 to 200": 2, "200 to 225": 2, "over 225": 3}, "percent_of_heat_by_branch": {"1": 19, "2": 22, "3": 16, "4": 7, "5": 8, "6": 3, "7 to 66": 25}, "modes_that_carry_the_most_heat": [{"branch": 3, "at": "q = (1/7, 0, 0)", "equivalent_wavevectors": 2, "frequency_cm-1": 35, "speed_km_per_s": 4.8, "lifetime_ps": 9.4, "percent_of_heat": 3.8}, {"branch": 2, "at": "q = (1/7, 0, 1/13)", "equivalent_wavevectors": 4, "frequency_cm-1": 30, "speed_km_per_s": 3.0, "lifetime_ps": 14, "percent_of_heat": 3.8}, {"branch": 3, "at": "q = (0, 0, 1/13)", "equivalent_wavevectors": 2, "frequency_cm-1": 36, "speed_km_per_s": 5.1, "lifetime_ps": 7.9, "percent_of_heat": 3.2}, {"branch": 1, "at": "q = (1/7, 1/3, 0)", "equivalent_wavevectors": 4, "frequency_cm-1": 27, "speed_km_per_s": 2.5, "lifetime_ps": 14, "percent_of_heat": 2.9}, {"branch": 5, "at": "q = (0, 1/3, 1/13)", "equivalent_wavevectors": 4, "frequency_cm-1": 50, "speed_km_per_s": 4.4, "lifetime_ps": 4.5, "percent_of_heat": 2.8}, {"branch": 2, "at": "q = (1/7, 1/3, 1/13)", "equivalent_wavevectors": 8, "frequency_cm-1": 35, "speed_km_per_s": 2.7, "lifetime_ps": 6.6, "percent_of_heat": 2.7}, {"branch": 1, "at": "q = (0, 1/3, 1/13)", "equivalent_wavevectors": 4, "frequency_cm-1": 27, "speed_km_per_s": 2.6, "lifetime_ps": 11, "percent_of_heat": 2.4}, {"branch": 2, "at": "q = (0, 1/3, 0)", "equivalent_wavevectors": 2, "frequency_cm-1": 23, "speed_km_per_s": 2.9, "lifetime_ps": 13, "percent_of_heat": 2.4}], "heat_capacity_weighted_anharmonic_linewidth_percent_of_frequency": 7.0, "cubic_forces_at_classical_thermal_displacements_percent_of_harmonic": 21, "four_phonon_percent_of_heat_carrying_phonons_scattering": 9, "tunnelling_percent_of_conductivity": 27}, "structure": {"cell": {"a": 6.852, "b": 14.755, "c": 3.953}, "sites": [["Ce", "4g", 0.2084, 0.3418, 0], ["Ce", "4h", 0.2171, 0.5773, 0.5], ["O", "4g", 0.1188, 0.6221, 0], ["O", "4h", 0.1397, 0.4289, 0.5], ["S", "2a", 0, 0, 0], ["S", "4h", 0.0058, 0.2201, 0.5]], "relaxed_in": "r²SCAN", "starting_structure": "a measured one from the Crystallography Open Database"}, "ground_state": {"method": "r²SCAN", "program": "dft", "energy_above_hull_meV_per_atom": 0, "magnetic_order": "ferrimagnetic", "kind_of_order_is_decided_in_this_method": false}, "notes_on_the_results": {"notes": ["The forces are those of the ferrimagnetic state that was calculated, at 0 K. Its spins then have less symmetry than the crystal, so the fit averages the force constants over their domains, and misses the harmonic forces by 2.7%. Heat that the spins carry is left out, and so is their scattering of phonons. That scattering would lower the lattice's part, above all where the spins are disordered.", "The conductivity would be 7% higher without four-phonon scattering, and unchanged in the relaxation-time approximation.", "Our own correction for the longest sound waves, which phono3py's mesh samples poorly, gives 11% of the conductivity.", "The grains' walls are taken to scatter every phonon. The conductivity in grains includes 0.30 W/(m K) of tunnelling, which was calculated again with the walls' scattering added to the modes' widths. The values by axis within one grain include tunnelling.", "Tunnelling isn't calculated again for the mean values without four-phonon scattering and with one isotope of each element, but is held at 0.30 W/(m K).", "By the fitted force constants, the lowest optical mode at Γ is 44 cm⁻¹, moving the atoms mostly along a, with 79% of its kinetic energy on Ce (48% on Ce2 and 31% on Ce1) and 13% on O; and the lowest mode of the waves that double the cell, at q = (0, 1/2, 0), is 27 cm⁻¹, moving the atoms mostly along a, with 78% of its kinetic energy on Ce (40% on Ce2 and 38% on Ce1), 11% on S and 11% on O. Under 40 cm⁻¹ the fit can be off by tens of cm⁻¹, and can hide a weak instability. A mode can be low because its atoms are heavy, so these shares needn't show which atom is held most loosely.", "At 600 K its phonons are strongly damped. Heat then also shifts their frequencies, which is left out, and can change the value by a third or more.", "The fitted force constants give no imaginary phonon.", "Its stability wasn't tested further by a spectrum from frozen waves.", "The remaining notes are on the crystal's structure and ground state.", "The magnetic order is undecided, since the lowest states are too close to rank with confidence."]}, "run_times": {"this_property": ["Drawing of randomly displaced supercells: 2 s on 4 vCPUs (AMD EPYC).", "r²SCAN single point, 68 runs (spin-polarised): from 4.0 min (66 atoms, 28 k-points) to 35 min (110 atoms, 16 k-points) on 16 vCPUs (AMD EPYC), summing to 15 h.", "phono3py and FourPhonon, phonon Boltzmann transport with three-phonon scattering and randomly sampled four-phonon processes, after a fit of force constants to given forces (22 atoms, 273 three-phonon q-points): 3.7 min on 16 vCPUs (AMD EPYC).", "Together these used 243 vCPU-hours."]}}